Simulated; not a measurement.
{"subject": "A step of wet etching: the Si–O bond of Si(OH)₂–O in the ring Si(OH)₂O(Si(OH)₂O), attacked in water by H₃O⁺ (hydrolysis), with 3 further water molecules", "context": "The cluster is a free molecule that stands for one site of strained SiO₂, with no lattice to hold it. The etchant is met in acid baths. Clusters and etchants are crossed systematically, so this needn't be a workable etch, and one step's rate isn't a film's etch rate.", "cluster_smiles": "O[Si]1(O)O[Si:1](O)(O)[O:2]1", "etchant_smiles": "[OH3+:3]", "numbered_atoms": "1 is the centre, 2 leaves it, and 3 or an atom like it attacks. Protons on N, O, S and halogens are free to move, so the names are of the starting forms.", "total_charge": 1, "method": {"search": "A learned potential (OrbMol-v2), with a correction for the solvent that we fitted to DFT, searched at random for the complexes, intermediates and saddles, with protons passing directly or by way of the other molecules. It kept only paths on which the named etchant breaks the named bond, though a water may bind the centre too, and which leave the cluster's other bonds whole. So an attack by another of the molecules, on another bond or on a capping group may be faster. Most of that search ran on a quicker network that we taught to copy the potential, which then refined the lowest. All structures are closed shells, so no path by way of radicals, or of the solid's own electrons and holes, was searched.", "structures_and_vibrations": "B3LYP-D4 in PySCF, in a C-PCM continuum of water with SMD's radii (but at least 2 Å for metals), then converged the lowest candidates, followed each saddle downhill to both its ends by relaxations in short steps, and gave the vibrations, by differences of its forces. Its basis is def2-SVP on H to F, and def2-TZVP on heavier atoms without the main groups' f functions, with diffuse functions on N, chalcogens and halogens. Every structure, vibration and energy here is from DFT or beyond. ", "energies": "Final energies are single points by PySCF, in the def2-TZVPD basis with density fitting, in SMD's continuum of water at 25 °C, with SMD18's radii for Br and I and at least 2 Å for each metal. Elements past Kr have def2's scalar-relativistic core potentials, and there is no other relativity, no spin–orbit coupling and no counterpoise correction. The second continuum is C-PCM, with 1.2 times the van der Waals radii (1.32 Å for H, and at least 2.4 Å for metals) and no surface tensions. The values in a vacuum are on the same structures. There most ions with two or more negative charges don't bind their last electrons, which only the basis holds in. CCSD(T) is a composite estimate of its basis limit in a vacuum, with ωB97M-V's solvation energy added: Hartree–Fock in quadruple zeta, MP2's correlation extrapolated from triple and quadruple zeta (both by PySCF), and Psi4's DLPNO-CCSD(T) less its local MP2 in triple zeta, with its normal cut-offs, but for a tight one on pairs and looser ones on triples. The bases are jun-cc-pV(n+d)Z for H, B to F and Al to Cl, cc-pwCVnZ for the d block, and aug-cc-pwCVnZ less its highest diffuse shell for the heavier p block, with core potentials from Cu on. The d block's outer cores and the heavier p block's d shells are correlated, and other cores are frozen. On 14 small reactions of ours, the local approximation was 0.014 eV (0.6% of their mean size) from canonical CCSD(T) on average, and at most 0.04 eV (3%), and bound every complex a little too weakly.", "charges_and_bond_orders": "Charges, Wiberg's bond orders (both in intrinsic atomic orbitals) and frontier levels are ωB97M-V's in SMD. Atoms are numbered by their lines in that point's own structure, and angles are in degrees.", "free_energies": "A free energy adds to each method's energy the zero-point and thermal terms of a rigid rotor and harmonic oscillator, with Grimme's free-rotor entropy for soft modes, at 1 mol/L. Each state is the lowest arrangement that was found for it, with no symmetry number or entropy of conformers, so values are for one bond. Changes of conformer and of hydrogen bonds, the moves of protons away from an intermediate's centre or within the reactants' and products' complexes, and a metal's uptake of water are all taken to be fast.", "barriers_and_rates": "The barrier is the largest rise in free energy along the path, from the separate reactants, their complex, or any intermediate that is reached before that rise's top. B3LYP-D4, with estimated thermal terms, judges which minima off the path are so reached. But where such a minimum seemed deep enough to raise the barrier, and its way in lay within about 30 kJ/mol of that top, ωB97M-V at 25 °C settles it for all methods. Every method's barrier is along the path that is lowest by ωB97M-V, which needn't be its own lowest. Rates are Eyring's, with no tunnelling or recrossing. The continuum is that of pure water at 25 °C at every temperature, which is a rough stand-in for a hot or concentrated bath, and its own entropy is counted in the energy. Bringing molecules together costs a gas's entropy here, so a barrier from the separate reactants probably grows too fast with temperature, by roughly 15 kJ/mol in 100 K, and these rates give no reliable activation energy."}, "known_errors": "These calculations missed their check against measurements, in every method. On 31 measured rates of molecules in water, ωB97M-V's barriers are 13 kJ/mol (17%) off on average, which is over a hundredfold in rate. It orders 49 of 53 clearly different pairs of molecules' rates rightly, but its differences are about as far off as the measured ones are large. Against 19 etch rates of Si, Ge and their compounds, each taken as one site's barrier, it's 27 kJ/mol (30%) off, and orders only 16 of 21 clear pairs rightly, so it doesn't predict selectivities. Its 22 activation energies are 30 kJ/mol (51%) too low on average. No molecule tested an oxidation, fluoride's attack on Si, or any bond of Si or Ge but Si–O, and nothing tested HfO₂, ZrO₂, a low-k film or any III–V compound but AlN. For Si–O bonds, ωB97M-V's barriers are 13 kJ/mol (19%) too high on average for four methylsiloxanes with H₃O⁺ and OH⁻, but 30 (30%) too low against six etch rates of silica. H₃O⁺ has to stay beside the bond, and one of its own few waters attacks, so its barrier is probably higher than in a bath. Water's own path also runs in such a bath, so a barrier above water's doesn't mean that this etchant slows the step. In our own tests, three new searches in place of the one, with an earlier and less thorough way of following them up, moved 102 barriers by 4 kJ/mol (6%) on average, 13 of them by over 10, and by at most 26. Converging and vibrating the structures again in a triple-zeta basis on every atom moved 21 smaller cases' barriers by 1.2 kJ/mol (1.4%) on average, and by at most 4. The forces leave out the grid's response. Adding it, on a finer grid, moved 34 structures' free energies by 0.3 kJ/mol on average (0.4% of a typical barrier), and by at most 3.", "separate_reactants": {"about": "The zero of every level is the cluster alone at 1 mol/L, and the etchant together with its waters at 1 mol/L, each in the continuum.", "cluster": {"centre": "Si5", "centre's_charge": 1.97, "centre's_neighbours": [{"atoms": "Si5–O8", "group": "O(Si), which leaves", "length_ang": 1.678, "bond_order": 0.66, "charge": -1.06, "hydrogen_bonds_accepted": 0}, {"atoms": "Si5–O4", "group": "O(Si)", "length_ang": 1.677, "bond_order": 0.66, "charge": -1.06, "hydrogen_bonds_accepted": 0, "angle_from_the_leaving_atom": 88}, {"atoms": "Si5–O6", "group": "OH", "length_ang": 1.614, "bond_order": 0.8, "charge": -0.89, "hydrogen_bonds_accepted": 0, "angle_from_the_leaving_atom": 116}, {"atoms": "Si5–O7", "group": "OH", "length_ang": 1.614, "bond_order": 0.8, "charge": -0.89, "hydrogen_bonds_accepted": 0, "angle_from_the_leaving_atom": 116}], "highest_filled_eV": -11.492, "lowest_empty_eV": 0.429}, "etchant_with_its_waters": {"molecules": "H₃O⁺ + 3 H₂O", "highest_filled_eV": -12.24, "imaginary_modes_counted_as_real_per_cm": ["30i"]}}, "mechanism": "associative: the centre takes a new group, and the bond breaks afterwards", "lowest_path_found": [{"point": "the reactants' complex", "molecules": "Si₂H₄O₆ + H₃O⁺ + 3 H₂O", "energy_without_thermal_terms_by_ωB97M-V_kJ_per_mol": -46.2, "centre": "Si5", "centre's_charge": 1.95, "centre's_neighbours": [{"atoms": "Si5–O8", "group": "O(Si), which leaves", "length_ang": 1.693, "bond_order": 0.62, "charge": -1.03, "hydrogen_bonds_accepted": 1}, {"atoms": "Si5–O4", "group": "O(Si)", "length_ang": 1.671, "bond_order": 0.67, "charge": -1.05, "hydrogen_bonds_accepted": 0, "angle_from_the_leaving_atom": 88}, {"atoms": "Si5–O6", "group": "OH", "length_ang": 1.612, "bond_order": 0.81, "charge": -0.89, "hydrogen_bonds_accepted": 0, "angle_from_the_leaving_atom": 115}, {"atoms": "Si5–O7", "group": "OH", "length_ang": 1.609, "bond_order": 0.81, "charge": -0.89, "hydrogen_bonds_accepted": 1, "angle_from_the_leaving_atom": 115}]}, {"point": "saddle 1", "what": "Between the two ends of its descents, Si5–O11 forms.", "unstable_mode_per_cm": "84i", "that_mode_mostly_changes": ["Si5–O11"], "free_energy_at_25_C_kJ_per_mol": {"ωB97M-V": 39.0, "PBE0-D3(BJ)": 36.8, "r²SCAN-D4": 35.6, "LC-ωPBE-D3(BJ)": 42.5, "ωB97M-V in C-PCM": 40.9}, "energy_without_thermal_terms_by_ωB97M-V_kJ_per_mol": -29.6, "centre": "Si5", "centre's_charge": 1.95, "centre's_neighbours": [{"atoms": "Si5–O8", "group": "O(Si), which leaves", "length_ang": 1.673, "bond_order": 0.67, "charge": -1.05, "hydrogen_bonds_accepted": 0}, {"atoms": "Si5–O4", "group": "O(Si)", "length_ang": 1.678, "bond_order": 0.66, "charge": -1.03, "hydrogen_bonds_accepted": 1, "angle_from_the_leaving_atom": 88}, {"atoms": "Si5–O6", "group": "OH", "length_ang": 1.613, "bond_order": 0.81, "charge": -0.89, "hydrogen_bonds_accepted": 0, "angle_from_the_leaving_atom": 116}, {"atoms": "Si5–O7", "group": "OH", "length_ang": 1.634, "bond_order": 0.74, "charge": -0.86, "hydrogen_bonds_accepted": 1, "angle_from_the_leaving_atom": 115}, {"atoms": "Si5–O11", "group": "OH₂", "length_ang": 2.854, "bond_order": 0.06, "charge": -0.77, "hydrogen_bonds_accepted": 0, "angle_from_the_leaving_atom": 85}]}, {"point": "intermediate 1", "what": "an adduct", "molecules": "Si₂H₆O₇ + H₃O⁺ + 2 H₂O", "free_energy_at_25_C_kJ_per_mol": {"ωB97M-V": 37.1, "PBE0-D3(BJ)": 35.8, "r²SCAN-D4": 33.1, "LC-ωPBE-D3(BJ)": 38.8, "ωB97M-V in C-PCM": 47.2}, "energy_without_thermal_terms_by_ωB97M-V_kJ_per_mol": -47.0, "centre": "Si5", "centre's_charge": 1.89, "centre's_neighbours": [{"atoms": "Si5–O8", "group": "O(Si), which leaves", "length_ang": 1.726, "bond_order": 0.59, "charge": -1.01, "hydrogen_bonds_accepted": 1}, {"atoms": "Si5–O4", "group": "O(Si)", "length_ang": 1.787, "bond_order": 0.53, "charge": -1.07, "hydrogen_bonds_accepted": 0, "angle_from_the_leaving_atom": 83}, {"atoms": "Si5–O6", "group": "OH", "length_ang": 1.652, "bond_order": 0.74, "charge": -0.91, "hydrogen_bonds_accepted": 0, "angle_from_the_leaving_atom": 118}, {"atoms": "Si5–O7", "group": "OH", "length_ang": 1.649, "bond_order": 0.74, "charge": -0.91, "hydrogen_bonds_accepted": 0, "angle_from_the_leaving_atom": 122}, {"atoms": "Si5–O10", "group": "OH₂", "length_ang": 1.887, "bond_order": 0.39, "charge": -0.68, "hydrogen_bonds_accepted": 0, "angle_from_the_leaving_atom": 87}]}, {"point": "saddle 2", "what": "Between the two ends of its descents, Si5–O8 breaks, H15 moves from O6 to O11 and H17 moves from O10 to O8.", "unstable_mode_per_cm": "18i", "that_mode_mostly_changes": ["O11–H15"], "free_energy_at_25_C_kJ_per_mol": {"ωB97M-V": 44.8, "PBE0-D3(BJ)": 45.3, "r²SCAN-D4": 42.6, "LC-ωPBE-D3(BJ)": 44.3, "ωB97M-V in C-PCM": 54.0}, "energy_without_thermal_terms_by_ωB97M-V_kJ_per_mol": -22.6, "centre": "Si5", "centre's_charge": 1.89, "centre's_neighbours": [{"atoms": "Si5–O8", "group": "O(Si), which leaves", "length_ang": 1.829, "bond_order": 0.47, "charge": -0.98, "hydrogen_bonds_accepted": 1}, {"atoms": "Si5–O4", "group": "O(Si)", "length_ang": 1.69, "bond_order": 0.65, "charge": -1.05, "hydrogen_bonds_accepted": 0, "angle_from_the_leaving_atom": 82}, {"atoms": "Si5–O6", "group": "OH₂", "length_ang": 1.909, "bond_order": 0.37, "charge": -0.66, "hydrogen_bonds_accepted": 0, "angle_from_the_leaving_atom": 168}, {"atoms": "Si5–O7", "group": "OH", "length_ang": 1.644, "bond_order": 0.74, "charge": -0.89, "hydrogen_bonds_accepted": 1, "angle_from_the_leaving_atom": 99}, {"atoms": "Si5–O9", "group": "OH", "length_ang": 1.642, "bond_order": 0.76, "charge": -0.9, "hydrogen_bonds_accepted": 0, "angle_from_the_leaving_atom": 97}], "other_changing_bonds": [{"atoms": "O8–H17", "length_ang": 1.379, "bond_order": 0.27}, {"atoms": "O10–H17", "length_ang": 1.078, "bond_order": 0.56}, {"atoms": "O11–H15", "length_ang": 3.21, "bond_order": 0}]}, {"point": "the products' complex", "molecules": "Si₂H₆O₇ + H₃O⁺ + 2 H₂O", "energy_without_thermal_terms_by_ωB97M-V_kJ_per_mol": -127.9, "centre": "Si5", "centre's_charge": 1.98, "centre's_neighbours": [{"atoms": "Si5–O8", "group": "OH(Si), which leaves", "length_ang": 3.907, "bond_order": 0, "charge": -0.92, "hydrogen_bonds_accepted": 0}, {"atoms": "Si5–O4", "group": "O(Si)", "length_ang": 1.613, "bond_order": 0.72, "charge": -1.02, "hydrogen_bonds_accepted": 0}, {"atoms": "Si5–O6", "group": "OH", "length_ang": 1.627, "bond_order": 0.78, "charge": -0.91, "hydrogen_bonds_accepted": 0}, {"atoms": "Si5–O7", "group": "OH", "length_ang": 1.639, "bond_order": 0.73, "charge": -0.88, "hydrogen_bonds_accepted": 1}, {"atoms": "Si5–O12", "group": "OH", "length_ang": 1.637, "bond_order": 0.73, "charge": -0.88, "hydrogen_bonds_accepted": 1}]}], "barrier": {"range_over_the_methods_kJ_per_mol": 11.4, "that_range_as_percent_of_ωB97M-V's_barrier": 25, "by_ωB97M-V_it_runs": "from the separate reactants to saddle 2", "its_parts_by_ωB97M-V_kJ_per_mol": {"energy_in_a_vacuum": 1.8, "the_continuum": -24.4, "zero_point_energy": 11.0, "thermal_enthalpy": -3.3, "minus_T_times_entropy": 59.7}, "the_same_rise_by_the_structures'_B3LYP-D4_kJ_per_mol": 40.6}, "rates": [{"celsius": 25, "barrier_by_ωB97M-V_kJ_per_mol": 44.8, "log10_of_the_rate_per_second_with_1_mol_per_L_of_etchant": {"ωB97M-V": 4.9, "PBE0-D3(BJ)": 4.9, "r²SCAN-D4": 5.3, "LC-ωPBE-D3(BJ)": 5.0, "ωB97M-V in C-PCM": 3.3}, "log10_of_the_dilute_rate_constant_from_the_separate_reactants_by_ωB97M-V_L_per_mol_s": 4.9}, {"celsius": 80, "log10_of_the_rate_per_second_with_1_mol_per_L_of_etchant": {"ωB97M-V": 4.6, "PBE0-D3(BJ)": 4.6, "r²SCAN-D4": 5.0, "LC-ωPBE-D3(BJ)": 4.7, "ωB97M-V in C-PCM": 3.3}}, {"celsius": 160, "barrier_by_ωB97M-V_kJ_per_mol": 71.3, "log10_of_the_rate_per_second_with_1_mol_per_L_of_etchant": {"ωB97M-V": 4.4, "PBE0-D3(BJ)": 4.3, "r²SCAN-D4": 4.6, "LC-ωPBE-D3(BJ)": 4.4, "ωB97M-V in C-PCM": 3.3}}], "another_path": {"mechanism": "associative: the centre takes a new group, and the bond breaks afterwards", "points": ["the reactants' complex", "saddle 1", "intermediate 1", {"point": "saddle 3", "what": "Between the two ends of its descents, H18 moves from O7 to O9.", "unstable_mode_per_cm": "211i", "that_mode_mostly_changes": ["O9–H18", "O7–H18"], "free_energy_at_25_C_kJ_per_mol": {"ωB97M-V": 56.6, "PBE0-D3(BJ)": 49.2, "r²SCAN-D4": 42.9, "LC-ωPBE-D3(BJ)": 53.9, "ωB97M-V in C-PCM": 64.3}, "energy_without_thermal_terms_by_ωB97M-V_kJ_per_mol": -18.5, "note": "By ωB97M-V, with the thermal terms, it lies under a neighbouring minimum, and so is no barrier from that side.", "centre": "Si5", "centre's_charge": 1.9, "centre's_neighbours": [{"atoms": "Si5–O8", "group": "O(Si), which leaves", "length_ang": 1.827, "bond_order": 0.48, "charge": -1.03, "hydrogen_bonds_accepted": 1}, {"atoms": "Si5–O4", "group": "O(Si)", "length_ang": 1.711, "bond_order": 0.65, "charge": -1.05, "hydrogen_bonds_accepted": 0, "angle_from_the_leaving_atom": 81}, {"atoms": "Si5–O6", "group": "OH", "length_ang": 1.696, "bond_order": 0.66, "charge": -0.94, "hydrogen_bonds_accepted": 0, "angle_from_the_leaving_atom": 177}, {"atoms": "Si5–O7", "group": "OH₂", "length_ang": 1.742, "bond_order": 0.54, "charge": -0.74, "hydrogen_bonds_accepted": 0, "angle_from_the_leaving_atom": 87}, {"atoms": "Si5–O11", "group": "OH", "length_ang": 1.687, "bond_order": 0.65, "charge": -0.83, "hydrogen_bonds_accepted": 1, "angle_from_the_leaving_atom": 90}], "other_changing_bonds": [{"atoms": "O7–H18", "length_ang": 1.144, "bond_order": 0.47}, {"atoms": "O9–H18", "length_ang": 1.28, "bond_order": 0.35}]}, {"point": "intermediate 2", "what": "an adduct", "molecules": "Si₂H₅O₇⁻ + 2 H₃O⁺ + H₂O", "free_energy_at_25_C_kJ_per_mol": {"ωB97M-V": 60.7, "PBE0-D3(BJ)": 53.3, "r²SCAN-D4": 47.0, "LC-ωPBE-D3(BJ)": 58.7, "ωB97M-V in C-PCM": 72.9}, "energy_without_thermal_terms_by_ωB97M-V_kJ_per_mol": -19.0, "centre": "Si5", "centre's_charge": 1.89, "centre's_neighbours": [{"atoms": "Si5–O8", "group": "O(Si), which leaves", "length_ang": 1.857, "bond_order": 0.45, "charge": -1.03, "hydrogen_bonds_accepted": 1}, {"atoms": "Si5–O4", "group": "O(Si)", "length_ang": 1.715, "bond_order": 0.64, "charge": -1.05, "hydrogen_bonds_accepted": 0, "angle_from_the_leaving_atom": 81}, {"atoms": "Si5–O6", "group": "OH", "length_ang": 1.705, "bond_order": 0.65, "charge": -0.94, "hydrogen_bonds_accepted": 0, "angle_from_the_leaving_atom": 175}, {"atoms": "Si5–O7", "group": "OH", "length_ang": 1.702, "bond_order": 0.62, "charge": -0.83, "hydrogen_bonds_accepted": 1, "angle_from_the_leaving_atom": 89}, {"atoms": "Si5–O11", "group": "OH", "length_ang": 1.698, "bond_order": 0.63, "charge": -0.82, "hydrogen_bonds_accepted": 1, "angle_from_the_leaving_atom": 88}]}, {"point": "saddle 4", "what": "Between the two ends of its descents, H17 moves from O12 to O8.", "unstable_mode_per_cm": "284i", "that_mode_mostly_changes": ["O12–H17", "O8–H17"], "free_energy_at_25_C_kJ_per_mol": {"ωB97M-V": 59.7, "PBE0-D3(BJ)": 52.5, "r²SCAN-D4": 46.2, "LC-ωPBE-D3(BJ)": 57.7, "ωB97M-V in C-PCM": 66.4}, "energy_without_thermal_terms_by_ωB97M-V_kJ_per_mol": -14.0, "note": "By ωB97M-V, with the thermal terms, it lies under a neighbouring minimum, and so is no barrier from that side.", "centre": "Si5", "centre's_charge": 1.9, "centre's_neighbours": [{"atoms": "Si5–O8", "group": "OH(Si), which leaves", "length_ang": 1.788, "bond_order": 0.5, "charge": -0.9, "hydrogen_bonds_accepted": 0}, {"atoms": "Si5–O4", "group": "O(Si)", "length_ang": 1.821, "bond_order": 0.5, "charge": -1.07, "hydrogen_bonds_accepted": 0, "angle_from_the_leaving_atom": 79}, {"atoms": "Si5–O6", "group": "OH", "length_ang": 1.693, "bond_order": 0.64, "charge": -0.84, "hydrogen_bonds_accepted": 1, "angle_from_the_leaving_atom": 114}, {"atoms": "Si5–O7", "group": "OH", "length_ang": 1.66, "bond_order": 0.75, "charge": -0.91, "hydrogen_bonds_accepted": 0, "angle_from_the_leaving_atom": 127}, {"atoms": "Si5–O9", "group": "OH", "length_ang": 1.713, "bond_order": 0.61, "charge": -0.89, "hydrogen_bonds_accepted": 1, "angle_from_the_leaving_atom": 89}], "other_changing_bonds": [{"atoms": "O8–H17", "length_ang": 1.155, "bond_order": 0.46}, {"atoms": "O12–H17", "length_ang": 1.264, "bond_order": 0.36}]}, {"point": "intermediate 3", "what": "an adduct", "molecules": "Si₂H₆O₇ + H₃O⁺ + 2 H₂O", "free_energy_at_25_C_kJ_per_mol": {"ωB97M-V": 54.3, "PBE0-D3(BJ)": 51.3, "r²SCAN-D4": 47.5, "LC-ωPBE-D3(BJ)": 54.9, "ωB97M-V in C-PCM": 58.3}, "energy_without_thermal_terms_by_ωB97M-V_kJ_per_mol": -23.3, "centre": "Si5", "centre's_charge": 1.9, "centre's_neighbours": [{"atoms": "Si5–O8", "group": "OH(Si), which leaves", "length_ang": 1.843, "bond_order": 0.44, "charge": -0.85, "hydrogen_bonds_accepted": 0}, {"atoms": "Si5–O4", "group": "O(Si)", "length_ang": 1.804, "bond_order": 0.51, "charge": -1.06, "hydrogen_bonds_accepted": 0, "angle_from_the_leaving_atom": 77}, {"atoms": "Si5–O6", "group": "OH", "length_ang": 1.655, "bond_order": 0.75, "charge": -0.9, "hydrogen_bonds_accepted": 0, "angle_from_the_leaving_atom": 121}, {"atoms": "Si5–O7", "group": "OH", "length_ang": 1.665, "bond_order": 0.71, "charge": -0.88, "hydrogen_bonds_accepted": 1, "angle_from_the_leaving_atom": 115}, {"atoms": "Si5–O9", "group": "OH", "length_ang": 1.723, "bond_order": 0.59, "charge": -0.85, "hydrogen_bonds_accepted": 1, "angle_from_the_leaving_atom": 90}]}, {"point": "saddle 5", "what": "Between the two ends of its descents, Si5–O8 breaks.", "unstable_mode_per_cm": "59i", "that_mode_mostly_changes": ["Si5–O8"], "free_energy_at_25_C_kJ_per_mol": {"ωB97M-V": 57.5, "PBE0-D3(BJ)": 55.2, "r²SCAN-D4": 51.4, "LC-ωPBE-D3(BJ)": 58.9, "ωB97M-V in C-PCM": 61.2}, "energy_without_thermal_terms_by_ωB97M-V_kJ_per_mol": -23.0, "centre": "Si5", "centre's_charge": 1.91, "centre's_neighbours": [{"atoms": "Si5–O8", "group": "OH(Si), which leaves", "length_ang": 1.908, "bond_order": 0.39, "charge": -0.85, "hydrogen_bonds_accepted": 0}, {"atoms": "Si5–O4", "group": "O(Si)", "length_ang": 1.765, "bond_order": 0.56, "charge": -1.05, "hydrogen_bonds_accepted": 0, "angle_from_the_leaving_atom": 76}, {"atoms": "Si5–O6", "group": "OH", "length_ang": 1.664, "bond_order": 0.74, "charge": -0.91, "hydrogen_bonds_accepted": 0, "angle_from_the_leaving_atom": 137}, {"atoms": "Si5–O7", "group": "OH", "length_ang": 1.666, "bond_order": 0.69, "charge": -0.88, "hydrogen_bonds_accepted": 1, "angle_from_the_leaving_atom": 107}, {"atoms": "Si5–O9", "group": "OH", "length_ang": 1.71, "bond_order": 0.61, "charge": -0.85, "hydrogen_bonds_accepted": 1, "angle_from_the_leaving_atom": 85}]}, "the products' complex"], "barrier_at_25_C_kJ_per_mol": {"ωB97M-V": 60.7, "PBE0-D3(BJ)": 55.2, "r²SCAN-D4": 51.4, "LC-ωPBE-D3(BJ)": 58.9, "ωB97M-V in C-PCM": 72.9}}, "net_reaction": {"about": "That bond's reaction with the neutral reagent, between separate molecules in the continuum with no explicit water, each at 1 mol/L but for water, which is pure. Against eight measured equilibria, ωB97M-V's net reactions are 28 kJ/mol (109%) too favourable for the four in which HF replaces a borate's OH, and 6 (47%) off on average for the rest.", "smiles": "O + O[Si]1(O)O[Si](O)(O)O1 >> O[Si](O)(O)O[Si](O)(O)O", "free_energy_at_25_C_kJ_per_mol": {"ωB97M-V": -75.8, "PBE0-D3(BJ)": -73.6, "r²SCAN-D4": -78.4, "LC-ωPBE-D3(BJ)": -73.1, "CCSD(T)": -76.7, "ωB97M-V in C-PCM": -78.4}, "energy_without_thermal_terms_by_ωB97M-V_kJ_per_mol": -105.1}, "other_saddles_or_held_points": {"about": "These are the structures' own B3LYP-D4 energies, with no thermal terms, above the reactants' complex. None is on the paths above.", "list": [{"between": ["the products' complex", "an adduct"], "is_a_saddle": true, "energy_kJ_per_mol": 18.1, "changing_bonds_ang": ["Si–O 2.07", "O–H 1.10", "O–H 1.37"]}, {"between": ["the products' complex", "intermediate 2"], "is_a_saddle": true, "energy_kJ_per_mol": 40.8, "changing_bonds_ang": ["Si–O 1.90", "O–H 1.40", "O–H 1.07", "O–H 1.20", "O–H 1.22"]}]}, "starts_in_the_search": 8940, "doubts": ["Some of these results are doubtful; see the notes after them."], "series": ["Rings of O and Si(OH)₂, in which what changes is the ring's size", "Si(OH)₂–O in the ring Si(OH)₂O(Si(OH)₂O) with each etchant"], "structures_ang": {"the separate cluster": ["O 1.594 0.560 -1.748", "Si 0.501 0.804 -0.583", "O 0.276 2.393 -0.418", "O 0.780 -0.010 0.857", "Si -0.673 -0.838 0.728", "O -0.571 -2.446 0.640", "O -1.752 -0.583 1.901", "O -0.947 -0.028 -0.715", "H 1.903 -0.333 -1.968", "H 0.868 3.029 -0.848", "H 0.028 -2.868 0.005", "H -2.009 0.319 2.148"], "the reactants' complex": ["O -2.254 -0.599 1.280", "Si -2.342 0.006 -0.205", "O -3.835 0.527 -0.524", "O -1.782 -0.934 -1.472", "Si -0.541 0.129 -1.823", "O -0.560 0.828 -3.275", "O 0.951 -0.441 -1.627", "O -1.100 1.103 -0.556", "O 2.764 1.287 -0.180", "O 1.435 -2.193 0.316", "O 0.259 -0.695 2.254", "O 0.741 1.652 1.311", "H -1.364 -0.703 1.714", "H -4.440 0.764 0.196", "H -1.341 1.314 -3.582", "H 1.132 -1.126 -0.921", "H 3.103 2.082 -0.622", "H 2.340 0.752 -0.882", "H 0.004 1.642 0.634", "H 2.382 -2.386 0.418", "H 1.013 -3.057 0.173", "H 0.451 -0.965 3.166", "H 0.745 -1.319 1.655", "H 0.628 0.761 1.801", "H 1.614 1.572 0.752"], "saddle 1": ["O -0.859 -0.455 2.417", "Si -1.699 0.047 1.148", "O -3.242 0.035 1.625", "O -1.401 -0.752 -0.310", "Si -0.856 0.663 -1.028", "O -1.801 1.046 -2.278", "O 0.727 0.476 -1.388", "O -1.169 1.458 0.410", "O 1.850 -0.578 2.375", "O 2.061 -1.410 -0.089", "O 0.392 3.101 -1.831", "O 0.150 -3.053 -0.259", "H 0.132 -0.486 2.408", "H -3.946 0.272 1.000", "H -1.531 1.745 -2.895", "H 1.140 1.306 -1.707", "H 2.215 -1.181 3.045", "H -0.557 -2.377 -0.368", "H 2.279 0.280 2.537", "H 2.055 -1.103 0.877", "H 1.343 -2.165 -0.167", "H 0.285 3.590 -2.662", "H 0.612 3.774 -1.168", "H 1.683 -0.648 -0.622", "H 0.137 -3.586 -1.070"], "intermediate 1": ["O 2.013 2.785 -0.936", "Si 1.658 1.352 -0.264", "O 2.442 0.224 -1.144", "O 1.760 1.244 1.357", "Si 0.046 0.778 1.548", "O 0.292 -0.729 2.178", "O -0.403 2.016 2.541", "O 0.037 0.944 -0.170", "O 1.023 -1.890 -2.316", "O -1.796 0.387 1.426", "O -2.522 -1.838 0.183", "O -1.144 -0.709 -1.757", "H 1.769 3.605 -0.478", "H 3.242 0.461 -1.640", "H 1.222 -0.951 2.331", "H 0.327 2.582 2.832", "H 1.635 -1.207 -1.957", "H -0.316 -1.268 -2.047", "H 1.222 -1.946 -3.264", "H -2.088 -0.480 1.012", "H -2.309 0.507 2.243", "H -2.180 -2.667 0.557", "H -3.478 -1.970 0.069", "H -1.702 -1.259 -1.128", "H -0.748 0.027 -1.174"], "saddle 2": ["O 2.115 -1.989 0.401", "Si 0.558 -2.090 -0.033", "O 0.218 -3.660 0.165", "O 0.169 -1.438 -1.508", "Si -0.871 -0.236 -0.935", "O -1.142 0.235 -2.766", "O -0.232 1.253 -0.658", "O -0.475 -1.007 0.675", "O -2.501 -0.415 -0.849", "O -0.483 0.072 2.878", "O 2.311 1.541 -1.933", "O 0.340 2.291 1.874", "H 2.565 -1.131 0.362", "H -0.673 -3.989 -0.029", "H -0.342 0.369 -3.306", "H -0.019 1.530 0.262", "H -0.523 -0.456 1.938", "H -2.841 -0.726 0.003", "H -1.739 0.981 -2.953", "H -0.181 1.011 2.621", "H -1.382 0.133 3.249", "H 1.437 1.482 -1.496", "H 2.581 0.618 -2.053", "H 1.270 2.516 2.047", "H -0.163 3.105 2.045"], "the products' complex": ["O 1.537 3.157 1.175", "Si 0.995 1.638 0.992", "O 2.199 0.577 0.585", "O -0.059 1.492 -0.230", "Si -1.254 0.898 -1.136", "O -2.143 2.092 -1.793", "O -2.099 -0.107 -0.155", "O 0.319 1.268 2.422", "O 1.334 -1.962 0.509", "O -0.722 -1.275 1.924", "O 0.575 -2.396 -1.852", "O -0.701 -0.011 -2.380", "H 1.981 3.607 0.441", "H 3.036 0.618 1.076", "H -2.437 2.837 -1.246", "H -2.887 -0.557 -0.496", "H 0.509 -1.830 1.093", "H 1.006 -2.173 -0.466", "H 1.772 -1.061 0.483", "H -1.173 -1.884 2.530", "H -1.387 -0.989 1.255", "H 0.072 -1.591 -2.120", "H -0.051 -3.135 -1.922", "H -0.087 0.373 2.482", "H -0.336 0.417 -3.170"], "saddle 3": ["O -0.022 3.440 0.463", "Si -0.705 2.010 0.826", "O -1.018 2.174 2.413", "O -1.990 1.556 -0.120", "Si -1.299 0.103 -0.703", "O -2.647 -0.363 -1.622", "O -1.372 -1.331 0.282", "O 0.086 0.659 0.350", "O 0.379 -2.330 1.627", "O 2.271 -0.682 0.619", "O -0.243 -0.025 -2.012", "O 2.187 -0.703 -1.898", "H 0.269 3.603 -0.447", "H -1.442 1.440 2.885", "H -3.496 -0.015 -1.315", "H -2.030 -1.998 0.024", "H 1.217 -1.852 1.391", "H -0.551 -1.777 0.941", "H 0.232 -2.176 2.575", "H 3.013 -0.274 1.092", "H 1.500 -0.032 0.634", "H 2.757 -0.021 -2.299", "H -0.666 -0.291 -2.844", "H 2.375 -0.723 -0.872", "H 1.194 -0.392 -1.987"], "intermediate 2": ["O -0.035 3.471 0.400", "Si -0.703 2.039 0.795", "O -1.007 2.242 2.383", "O -1.993 1.562 -0.127", "Si -1.323 0.084 -0.682", "O -2.656 -0.330 -1.661", "O -1.416 -1.286 0.323", "O 0.097 0.689 0.349", "O 0.469 -2.396 1.508", "O 2.202 -0.701 0.690", "O -0.243 -0.063 -1.985", "O 2.169 -0.675 -1.867", "H 0.259 3.611 -0.513", "H -1.411 1.511 2.875", "H -3.504 0.031 -1.368", "H -2.111 -1.913 0.068", "H 1.280 -1.812 1.280", "H -0.361 -1.924 1.037", "H 0.337 -2.365 2.473", "H 2.924 -0.346 1.233", "H 1.451 -0.015 0.664", "H 2.724 0.030 -2.248", "H -0.659 -0.339 -2.817", "H 2.361 -0.720 -0.861", "H 1.150 -0.383 -1.948"], "saddle 4": ["O -1.785 -0.194 -3.356", "Si -1.407 0.473 -1.930", "O -1.010 2.021 -2.209", "O -2.407 0.102 -0.721", "Si -1.211 -0.809 0.307", "O -1.249 0.372 1.520", "O -2.216 -2.123 0.448", "O -0.199 -0.379 -1.103", "O 0.136 -1.634 0.970", "O 0.892 1.378 2.446", "O 2.387 -0.349 1.382", "O 2.211 -0.415 -1.307", "H -1.558 0.253 -4.186", "H -0.745 2.594 -1.472", "H -1.937 1.046 1.403", "H -3.101 -1.988 0.080", "H 0.949 -0.407 -1.221", "H 3.057 -0.792 1.927", "H -0.087 -2.254 1.679", "H 1.019 2.270 2.072", "H -0.013 1.005 2.093", "H 1.625 0.748 2.054", "H 1.607 -0.978 1.293", "H 2.515 0.367 -1.798", "H 2.529 -0.308 -0.373"], "intermediate 3": ["O -0.851 0.748 -2.821", "Si -0.641 1.668 -1.511", "O -0.054 3.096 -1.988", "O -1.820 1.614 -0.416", "Si -0.986 0.740 0.924", "O -1.255 1.950 2.019", "O -1.943 -0.616 0.787", "O 0.337 0.886 -0.352", "O 0.110 -0.081 1.970", "O -0.759 -3.047 0.119", "O 1.364 -2.097 1.147", "O 2.526 -0.443 -0.615", "H -0.507 1.023 -3.686", "H 0.106 3.806 -1.346", "H -1.788 2.687 1.686", "H -2.686 -0.511 0.174", "H 1.233 0.399 -0.433", "H 0.878 -1.270 1.569", "H 0.652 0.490 2.534", "H -1.150 -3.794 0.600", "H -1.300 -2.258 0.362", "H 0.586 -2.607 0.697", "H 1.916 -1.688 0.426", "H 2.694 -0.689 -1.540", "H 3.339 -0.008 -0.305"], "saddle 5": ["O -1.036 0.841 -2.832", "Si -0.588 1.685 -1.530", "O 0.142 3.037 -2.033", "O -1.703 1.778 -0.361", "Si -0.995 0.794 0.924", "O -1.477 1.832 2.132", "O -1.917 -0.578 0.719", "O 0.331 0.770 -0.447", "O 0.228 0.109 1.901", "O -0.669 -2.975 0.173", "O 1.438 -1.995 1.186", "O 2.569 -0.523 -0.724", "H -0.727 1.085 -3.718", "H 0.486 3.681 -1.394", "H -2.118 2.504 1.858", "H -2.694 -0.475 0.148", "H 1.222 0.296 -0.541", "H 0.978 -1.146 1.566", "H 0.090 0.210 2.855", "H -1.065 -3.706 0.674", "H -1.229 -2.182 0.362", "H 0.647 -2.512 0.756", "H 1.996 -1.635 0.440", "H 2.711 -0.856 -1.626", "H 3.379 -0.039 -0.489"]}, "notes_on_the_results": {"doubts": ["For saddle 2: the surface is so flat that the vibrations don't confirm it as a saddle."]}, "run_times": ["search by a learned potential (OrbMol-v2) plus a model of solvation (25 atoms): 797 s on 32 vCPUs (AMD EPYC).", "convergence of saddles, with the descents to their ends, by B3LYP-D4 in C-PCM water, in PySCF, 8 runs (25 atoms): 243 to 2,244 s each on 8 vCPUs (AMD EPYC, Intel Xeon).", "relaxation of the lowest candidates by B3LYP-D4 in C-PCM water, in PySCF, 6 runs (15 to 25 atoms): 248 to 491 s each on 8 vCPUs (AMD EPYC, Intel Xeon).", "vibrations by B3LYP-D4 in C-PCM water, in PySCF, 12 runs (12 to 25 atoms): 85 to 963 s each on 16 vCPUs (AMD EPYC, Intel Xeon).", "def2-TZVPD single points in PySCF, in four functionals in SMD water, and in ωB97M-V also in C-PCM and a vacuum, 15 runs (3 to 25 atoms): 18 to 1,083 s each on 4 vCPUs (AMD EPYC, Intel Xeon).", "search by a learned potential (OrbMol-v2) plus a model of solvation, 3 runs (12 to 15 atoms): 83 to 310 s each on 16 vCPUs (AMD EPYC).", "relaxation of the lowest candidates by B3LYP-D4 in C-PCM water, in PySCF, 3 runs (3 to 13 atoms): 17 to 183 s each on 4 vCPUs (AMD EPYC, Intel Xeon).", "vibrations by B3LYP-D4 in C-PCM water, in PySCF, 2 runs (3 to 13 atoms): 7 to 149 s each on 4 vCPUs (AMD EPYC, Intel Xeon).", "search by a learned potential (OrbMol-v2) plus a model of solvation (3 atoms): 10 s on 4 vCPUs (AMD EPYC)."]}